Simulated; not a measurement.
{"formula": "In7AlAs8", "space_group": "F-43m", "property": "Seebeck coefficient against doping and temperature", "of": {"carriers": "holes"}, "method": {"name": "Boltzmann equation at a constant relaxation time, on HSE06's bands with spin–orbit coupling, as our own script fitted them to its levels and r²SCAN's", "program": "The DFT code and BoltzTraP2 26.3.1", "known_error": "In our tests on 16 doped crystals with gaps under 1 eV in r²SCAN, it missed 66 measured coefficients by 20 μV/K in the median, and nine in ten by under 70."}, "notes": ["BoltzTraP2 interpolated the bands from 55 k-points that symmetry leaves distinct, and misses further points near the edges by about 3 meV.", "Each mass is that of one parabolic band with as many holes and the same conductivity or Seebeck coefficient. Those are of the holes alone, and count the undoped crystal's own among them.", "While one sign of carrier conducts, the coefficient depends on how the relaxation time changes with energy, and not on its length. The second set of values has scattering in proportion to the density of states, which in doped crystals missed measurements by more, nearly always falling short, and sometimes had the wrong sign.", "Doping only moves the Fermi level in the static crystal's bands, which is crude at 10²¹ per cm³. Phonon drag and polarons are left out, and whether the crystal can be so doped or so heated isn't calculated."], "caution": "Some of these results are doubtful; see the notes after them.", "structure": {"cell": {"a": 12.055}, "sites": [["In", "4a", 0, 0, 0], ["In", "24g", 0.0007, 0.25, 0.25], ["Al", "4b", 0.5, 0.5, 0.5], ["As", "16e", 0.3804, 0.3804, 0.3804], ["As", "16e", 0.875, 0.875, 0.875]], "relaxed_in": "r²SCAN+rVV10", "starting_structure": "an ordered model of a disordered alloy, made by putting other elements into a structure from the Materials Project or the Crystallography Open Database and relaxing it with the learned potential PET-OMat"}, "values": {"net_doping_per_cm3": [1e+18, 1e+19, 1e+20, 1e+21], "seebeck_coefficient_microvolt_per_K": {"300 K": [458, 264, 106, 39], "600 K": [560, 367, 187, 73], "900 K": [312, 429, 246, 100]}, "seebeck_coefficient_with_scattering_by_density_of_states_microvolt_per_K": {"300 K": [400, 209, 61, 9], "600 K": [346, 296, 122, 31], "900 K": [-406, 135, 167, 52]}, "conductivity_over_relaxation_time_1e18_per_ohm_m_s": {"300 K": [0.058, 0.57, 5.4, 46], "600 K": [0.054, 0.53, 5.2, 45], "900 K": [0.073, 0.51, 4.9, 44]}, "undoped_seebeck_coefficient_microvolt_per_K": {"600 K": -409, "900 K": -262}, "undoped_seebeck_coefficient_with_scattering_by_density_of_states_microvolt_per_K": {"600 K": -489, "900 K": -312}, "undoped_conductivity_over_relaxation_time_1e18_per_ohm_m_s": {"600 K": 0.0076, "900 K": 0.1}, "undoped_carriers_of_each_sign_per_cm3": {"600 K": 1.4e+16, "900 K": 2.2e+17}, "fermi_level_below_the_valence_band_top_eV": {"300 K": [-0.07, -0.01, 0.09, 0.35], "600 K": [-0.2, -0.08, 0.06, 0.34], "900 K": [-0.36, -0.18, 0.02, 0.32]}, "conductivity_mass_in_electron_masses": {"300 K": [0.49, 0.49, 0.52, 0.61], "600 K": [0.52, 0.53, 0.55, 0.62], "900 K": [0.56, 0.56, 0.57, 0.65]}, "seebeck_mass_in_electron_masses": {"300 K": [0.76, 0.76, 0.83, 1.3], "600 K": [0.86, 0.86, 0.92, 1.3], "900 K": [0.97, 0.97, 1.0, 1.2]}, "highest_power_factor_over_relaxation_time_1e10_W_per_m_K2_s": {"300 K": 7.2, "600 K": 25, "900 K": 45}, "doping_at_that_power_factor_per_cm3": {"300 K": 1e+21, "600 K": 8e+20, "900 K": 7e+20}, "seebeck_coefficient_at_that_power_factor_microvolt_per_K": {"300 K": 39, "600 K": 84, "900 K": 121}, "with_a_coefficient_of_at_least_100_microvolt_per_K": {"highest_power_factor_over_relaxation_time_1e10_W_per_m_K2_s": {"300 K": 6.0, "600 K": 24}, "doping_at_that_power_factor_per_cm3": {"300 K": 1e+20, "600 K": 5e+20}, "seebeck_coefficient_at_that_power_factor_microvolt_per_K": {"300 K": 104, "600 K": 100}}, "gap_of_these_bands_eV": 0.63}, "ground_state": {"method": "r²SCAN+rVV10", "program": "dft", "energy_above_hull_meV_per_atom": 8, "magnetic_order": "none"}, "notes_on_the_results": {"notes": ["The bands are r²SCAN's, corrected by a fit to HSE06's own levels at 33 k-points. Near the edges the fit misses a point that is left out of it by about 1 meV, on average.", "The bands have a gap of 0.63 eV, against a gap of 0.33 eV in r²SCAN with spin–orbit coupling. HSE06 was made self-consistent on a thin k-mesh, which can widen a narrow gap by about 0.05 eV.", "Within 0.3 eV of their top, the valence bands have maxima at Γ (one valley, shared by 2 bands).", "The undoped crystal's own electrons and holes change the coefficient by 10 μV/K or more up to 10¹⁸ per cm³ at 900 K, and the second set's often at heavier doping and lower temperature too. Those values hang on the gap, and on giving electrons and holes the same relaxation time.", "The undoped values hang on the gap, and the coefficient above all on the assumption that electrons and holes have the same relaxation time. At 600 K they hold only for a perfect crystal, since a real one's defects can outnumber so few carriers. At 300 K the gap is too wide for the sums to give them.", "The highest power factor is sought among the dopings of 10¹⁷ to 10²¹ per cm³ that give the coefficient the carriers' own sign, and leave the Fermi level within 0.5 eV of the gap. At 300 K it is still rising at one of those limits. At 300 and 600 K its coefficient is under 100 μV/K in size, so the carriers' own conduction of heat would leave a poor thermoelectric.", "The remaining notes are on the crystal's structure and ground state.", "In r²SCAN+rVV10, a gap as narrow as this crystal's is often half the real one, or less."]}, "run_times": {"this_property": ["r²SCAN single point, 2 runs (16 atoms): 6 s (3×3×3 k-mesh) and 12 s (5×5×5 k-mesh) on 4 vCPUs (AMD EPYC).", "r²SCAN single point with band energies (16 atoms, 4×4×4 k-mesh, bands at 32 k-points): 15 s on 16 vCPUs (AMD EPYC).", "r²SCAN single point with band energies (16 atoms, 4×4×4 k-mesh, bands at 2 k-points): 10 s on 4 vCPUs (AMD EPYC).", "r²SCAN+SOC single point with band energies, 5 runs (16 atoms, 4×4×4 k-mesh): from 18 s (bands at 3 k-points) to 56 s (bands at 32 k-points) on 16 vCPUs (AMD EPYC), summing to 2.7 min.", "Gaussian-process model of a hybrid's correction to the bands, 3 runs: 1 to 2 s each on 4 vCPUs (AMD EPYC), summing to 5 s.", "HSE06+SOC single point with band energies, 4 runs (16 atoms, 2×2×2 k-mesh, light settings): from 2.1 min (bands at 6 k-points) to 3.4 min (bands at 9 k-points) on 32 vCPUs (AMD EPYC), summing to 11 min.", "BoltzTraP2, band interpolation and Boltzmann transport (16 atoms, 24 bands, 55 irreducible k-points): 7 s on 4 vCPUs (AMD EPYC).", "BoltzTraP2, band interpolation and search for valleys (16 atoms, 24 bands, 55 irreducible k-points): 5 s on 4 vCPUs (AMD EPYC).", "Together these used 6.5 vCPU-hours."]}}